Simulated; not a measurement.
{"formula": "Ti10GaSb5", "space_group": "I422", "property": "relaxed structure and formation energy", "method": {"name": "r²SCAN", "program": "dft", "known_error": "On compounds other than oxides and halides in our tests, it missed measured formation enthalpies by 0.06 eV per atom and volumes by 1.6% on average. Its competing phases and elements may have used any of our builds. Put on one zero, their energies agreed within 0.13 meV per atom in nine of ten, but about one magnetic run in fifty ended in another state."}, "notes": ["A learned potential took the relaxation's first steps, and DFT finished it. No distortion of lower symmetry was looked for, except any that an order of spins or orbitals brings, so the crystal may be unstable against one.", "The values with spin–orbit coupling rest on a further run, with no atom moved and the spins started along c. All the others leave it out.", "The hull is built from a list of measured and predicted phases of these elements, in the same method. Most of those were relaxed by a learned potential and then loosely by DFT, which in a few left the potential's cell as it was.", "In our tests the cohesive energies of 22 transition metals missed by 0.4 eV per atom on average, and a compound carries its elements' errors in proportion.", "The states at the Fermi level are averaged over about 0.1 eV.", "A label such as Ti1 counts that element's sites, in the structure's order.", "The formation energy is relative to ω-Ti (lower in r²SCAN than its usual form), α-Ga and rhombohedral Sb.", "Our list of phases has no other structure of this formula, so none was compared."], "caution": "Some of these results are doubtful; see the notes after them.", "values": {"formation_energy_eV_per_atom": -0.591, "energy_above_hull_meV_per_atom": 0, "cohesive_energy_eV_per_atom": 4.49, "band_gap_eV": 0.0, "states_at_fermi_level_per_eV_per_atom": 0.88, "unenhanced_sommerfeld_coefficient_mJ_per_K2_per_mol_of_atoms": 2.07, "density_g_per_cm3": 6.64, "volume_Å3_per_atom": 18.09, "magnetic_order": "ferromagnetic", "kind_of_order_is_decided_in_this_method": false, "net_moment_μB_per_formula_unit": 0.78, "formation_energy_with_spin_orbit_eV_per_atom": -0.589, "band_gap_with_spin_orbit_eV": 0.0, "states_at_fermi_level_with_spin_orbit_per_eV_per_atom": 0.87, "dimensions_of_bonding": 3, "is_polar": false, "nearest_neighbours_Å": {"Ga–Sb": 2.64, "Ti–Ti": 2.64, "Ti–Sb": 2.76, "Ti–Ga": 2.77}, "neighbours": {"Ti1": "10 Ti (2 at 2.64, 4 at 3.27 and 4 at 3.31 Å) and 4 Sb at 2.76 Å", "Ti2": "1 Ga at 2.77 Å, 5 Sb at 2.78 to 3.08 Å and 9 Ti at 3.00 to 3.49 Å", "Ga": "2 Sb at 2.64 Å and 8 Ti at 2.77 Å", "Sb1": "2 Ga at 2.64 Å and 8 Ti at 2.81 Å", "Sb2": "10 Ti at 2.76 to 3.08 Å"}, "shortest_distances_of_other_pairs_Å": {"Sb–Sb": 3.68}, "lowest_mixture_of_other_formulas": [{"formula": "Ti5Sb3", "space_group": "Pnma", "share_of_atoms": 0.5, "formation_energy_eV_per_atom": -0.562, "structure_is_from": "the Materials Project"}, {"formula": "Ti5GaSb2", "space_group": "I4/mcm", "share_of_atoms": 0.5, "formation_energy_eV_per_atom": -0.617, "structure_is_from": "OQMD"}], "energy_above_that_mixture_meV_per_atom": -1}, "structure": {"cell": {"a": 10.468, "c": 5.283}, "sites": [["Ti", "4c", 0, 0.5, 0], ["Ti", "16k", 0.0756, 0.222, 0.2414], ["Ga", "2a", 0, 0, 0], ["Sb", "2b", 0, 0, 0.5], ["Sb", "8j", 0.1636, 0.6636, 0.25]], "relaxed_in": "r²SCAN", "before_relaxation": {"source": "a guess, made by putting other elements into another crystal's structure, and relaxing or resizing it with learned potentials", "space_group": "I422", "cell": {"a": 10.497, "c": 5.259}, "sites": [["Ti", "4c", 0, 0.5, 0], ["Ti", "16k", 0.0758, 0.2229, 0.2437], ["Ga", "2a", 0, 0, 0], ["Sb", "2b", 0, 0, 0.5], ["Sb", "8j", 0.164, 0.664, 0.25]]}}, "notes_on_the_results": {"notes": ["The relaxed crystal is itself among the listed phases, one built by analogy with a form of Ti₁₀FeSb₅.", "The magnetic order is undecided, since the lowest states are too close to rank with confidence. DFT often gives a metal weak moments that the real one lacks, so this one's may not be real."]}, "run_times": {"relaxation_and_ground_state": ["The learned potential PET-MAD, first guess at the structure, which DFT may not use (16 atoms): 12 s on 4 vCPUs (Intel Xeon).", "r²SCAN single point, 5 runs (16 atoms): from 21 s (160 k-points, light settings) to 58 s (160 k-points, spin-polarised, light settings) on 4 vCPUs (Intel Xeon), summing to 3.4 min.", "r²SCAN single point, 6 runs (16 atoms, spin-polarised): from 19 s (320 k-points) to 89 s (160 k-points, light settings) on 16 vCPUs, summing to 5.8 min.", "r²SCAN relaxation, 2 runs (16 atoms, 160 k-points, spin-polarised, 5 steps): 22 to 23 s each on 16 vCPUs (AMD EPYC).", "r²SCAN single point with band energies (16 atoms, 320 k-points, bands at 129 k-points, spin-polarised): 51 s on 16 vCPUs (AMD EPYC).", "r²SCAN single point with density of states (16 atoms, 81 k-points, 648-point k-mesh for the density of states, spin-polarised): 19 s on 16 vCPUs (AMD EPYC).", "r²SCAN+SOC single point with density of states (16 atoms, 81 k-points, 648-point k-mesh for the density of states): 70 s on 16 vCPUs (AMD EPYC).", "Together these used 2.6 vCPU-hours."]}}